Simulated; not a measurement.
{"formula": "DyMnO3", "space_group": "Pnma", "property": "lattice thermal conductivity", "of": {"temperature_K": 600}, "method": {"name": "the phonons' Boltzmann equation with three-phonon, four-phonon and isotope scattering but none by spins, and wave-like tunnelling between branches, on forces from r²SCAN+U", "program": "Our DFT code, phono3py 4.13 and FourPhonon 1.3, with our own scripts for the force constants", "known_error": "In our test of r²SCAN near 300 K on 7 crystals with such strongly damped phonons, it was typically a factor of 1.4 from the measured value, and mostly too low. None of those was a metal or a magnet, or held hydrogen."}, "notes": ["The conductivity is a mean over directions, for the perfect lattice as it is at 0 K, whether or not that survives to this temperature.", "The force constants were fitted to the forces in 70 randomly displaced supercells, with Born charges found by perturbation theory in our DFT code with PBEsol+U, on the crystal as relaxed in that, with a U of 3.9 eV on Mn.", "The forces are those of the ferromagnetic state that was calculated, at 0 K. Heat that the spins carry is left out, and so is their scattering of phonons. That scattering would lower the lattice's part, above all where the spins are disordered. In our test at 300 K, MnF₂, MnO and MnTe, and NiO and Fe₂O₃ with a U, came out at 0.7 to 1.4 times their measured conductivities, but Cr₂O₃ at 3.4 times.", "The strongest bonds set the cubic forces' share, which says little of a loosely held atom.", "The carriers' medians are weighted by the heat that each mode carries, and that of the free path needn't be the product of the other two. These medians follow whichever modes still carry the heat, so more scattering can raise them.", "Branches are counted from the lowest at each wavevector.", "The phonons' mesh has 315 wavevectors, and a listed mode's share of the heat is that of all its equivalent wavevectors together. The modes nearest Γ also stand for the longer waves that the mesh misses, so their shares, and those of the lowest frequencies, depend on the mesh.", "Tunnelling between branches is in the conductivity, and is left out of the shares of the heat and of the medians.", "The 4f levels of Dy, which scatter phonons and hold heat in a real crystal, are left out.", "The heat capacity and the diffusivity too are the vibrations' alone.", "Wavevectors q are in the reciprocal axes of the conventional cell.", "Our tests of these vibrations against measurement had no crystal with a partly filled 4f shell in the core.", "The remaining notes are on the crystal's structure and ground state.", "Dy is calculated as trivalent, with its 4f electrons held in the core, so their moment and levels are left out. Its PAW file is pslibrary's, regenerated with an added f projector that was set by agreement with VASP.", "In our tests on oxides, the gap in r²SCAN with a U missed measured ones by 0.5 eV on average, and was about as often too wide as too narrow.", "r²SCAN+U can choose the wrong magnetic order, or give one to a crystal that really has none."], "caution": "Some of these results are doubtful; see the notes after them.", "values": {"conductivity_W_per_m_K": 3.0, "conductivity_by_axis_W_per_m_K": {"a": 2.7, "b": 3.5, "c": 2.9}, "isotopically_pure_conductivity_W_per_m_K": 3.0, "conductivity_in_100_nm_grains_W_per_m_K": 2.6, "conductivity_by_axis_within_one_100_nm_grain_W_per_m_K": {"a": 2.2, "b": 3.1, "c": 2.4}, "frequency_below_which_heat_is_carried_in_100_nm_grains_cm-1": {"50%": 77, "90%": 442}, "percent_of_heat_by_the_lowest_three_branches_in_100_nm_grains": 57, "lattice_thermal_diffusivity_mm2_per_s": 0.88, "isochoric_heat_capacity_MJ_per_m3_K": 3.43, "heat_carriers": {"median_free_path_nm": 13, "median_speed_km_per_s": 2.7, "median_lifetime_ps": 4.1, "percent_of_heat_capacity_that_carries_half_the_heat": 0.73}, "frequency_below_which_heat_is_carried_cm-1": {"50%": 68, "90%": 406}, "percent_of_heat_by_frequency_cm-1": {"0 to 100": 68, "100 to 200": 11, "200 to 300": 6, "300 to 400": 5, "400 to 500": 5, "500 to 600": 4, "over 600": 2}, "percent_of_heat_by_branch": {"1": 20, "2": 22, "3": 23, "4": 2, "5": 1, "6": 1, "7 to 60": 31}, "modes_that_carry_the_most_heat": [{"branch": 3, "at": "q = (0, 0, 1/9)", "equivalent_wavevectors": 2, "frequency_cm-1": 41, "speed_km_per_s": 5.7, "lifetime_ps": 22, "percent_of_heat": 5.1}, {"branch": 1, "at": "q = (1/7, 0, 1/9)", "equivalent_wavevectors": 4, "frequency_cm-1": 33, "speed_km_per_s": 2.9, "lifetime_ps": 27, "percent_of_heat": 3.4}, {"branch": 3, "at": "q = (1/7, 0, 0)", "equivalent_wavevectors": 2, "frequency_cm-1": 45, "speed_km_per_s": 5.3, "lifetime_ps": 12, "percent_of_heat": 3.0}, {"branch": 2, "at": "q = (1/7, 1/5, 1/9)", "equivalent_wavevectors": 8, "frequency_cm-1": 45, "speed_km_per_s": 3.0, "lifetime_ps": 11, "percent_of_heat": 2.6}, {"branch": 3, "at": "q = (1/7, 1/5, 0)", "equivalent_wavevectors": 4, "frequency_cm-1": 74, "speed_km_per_s": 5.2, "lifetime_ps": 5.8, "percent_of_heat": 2.5}, {"branch": 3, "at": "q = (0, 1/5, 0)", "equivalent_wavevectors": 2, "frequency_cm-1": 54, "speed_km_per_s": 5.5, "lifetime_ps": 7.9, "percent_of_heat": 2.5}, {"branch": 3, "at": "q = (0, 1/5, 1/9)", "equivalent_wavevectors": 4, "frequency_cm-1": 68, "speed_km_per_s": 5.3, "lifetime_ps": 5.5, "percent_of_heat": 2.5}, {"branch": 2, "at": "q = (1/7, 0, 0)", "equivalent_wavevectors": 2, "frequency_cm-1": 29, "speed_km_per_s": 3.5, "lifetime_ps": 22, "percent_of_heat": 2.4}], "heat_capacity_weighted_anharmonic_linewidth_percent_of_frequency": 4.2, "cubic_forces_at_classical_thermal_displacements_percent_of_harmonic": 21, "four_phonon_percent_of_heat_carrying_phonons_scattering": 12, "tunnelling_percent_of_conductivity": 21}, "structure": {"cell": {"a": 5.83, "b": 7.379, "c": 5.264}, "sites": [["Dy", "4c", 0.0841, 0.25, 0.4814], ["Mn", "4a", 0, 0, 0], ["O", "4c", 0.4609, 0.25, 0.6152], ["O", "8d", 0.1733, 0.5546, 0.7014]], "relaxed_in": "r²SCAN+U (U = 1.7 eV on Mn)", "starting_structure": "a measured one from the Crystallography Open Database"}, "ground_state": {"method": "r²SCAN+U", "program": "our DFT code", "energy_above_hull_meV_per_atom": 0, "magnetic_order_without_4f_moments": "ferromagnetic"}, "notes_on_the_results": {"notes": ["The conductivity would be 11% higher without four-phonon scattering, and unchanged in the relaxation-time approximation.", "Our own correction for the longest sound waves, which phono3py's mesh samples poorly, gives 12% of the conductivity.", "The grains' walls are taken to scatter every phonon. The conductivity in grains includes 0.62 W/(m K) of tunnelling, which was calculated again with the walls' scattering added to the modes' widths. The values by axis within one grain include tunnelling.", "Tunnelling isn't calculated again for the mean values without four-phonon scattering and with one isotope of each element, but is held at 0.62 W/(m K).", "By the fitted force constants, the lowest optical mode at Γ is 83 cm⁻¹, moving the atoms mostly along b, with 84% of its kinetic energy on Dy and 12% on Mn; and the lowest mode of the waves that double the cell, at q = (0, 1/2, 0), is 72 cm⁻¹, moving the atoms mostly along c, with 72% of its kinetic energy on Dy, 15% on Mn and 13% on O. A mode can be low because its atoms are heavy, so these shares needn't show which atom is held most loosely.", "At 600 K its phonons are strongly damped. Heat then also shifts their frequencies, which is left out, and can change the value by a third or more.", "A separate calculation of its harmonic spectrum, by frozen waves, found no imaginary mode at its own wavevectors.", "The remaining notes are on the crystal's structure and ground state.", "The gap depends on the magnetic order: on the k-points of the final runs in r²SCAN+U, an order with opposed spins at +4.0 meV per Mn has a gap about 0.9 eV wider than the given order's."]}, "run_times": {"this_property": ["Drawing of randomly displaced supercells: 2 s on 4 vCPUs (AMD EPYC).", "Our DFT code, r²SCAN+U single point, 19 runs (spin-polarised): from 69 s (60 atoms, 12 k-points) to 8.9 min (100 atoms, 2×2×2 k-mesh) on 4 vCPUs, summing to 57 min.", "Our DFT code, r²SCAN+U single point, 4 runs (spin-polarised): from 4 s (80 atoms, 2×2×2 k-mesh) to 7 s (100 atoms, 18 k-points) on one H100 GPU, summing to 23 s.", "Our DFT code, r²SCAN+U single point, 51 runs (spin-polarised): from 22 s (60 atoms, 12 k-points) to 2.5 min (60 atoms, 3×3×3 k-mesh) on 16 vCPUs, summing to 54 min.", "Our DFT code, PBEsol+U single point, 6 runs (20 atoms, spin-polarised): from 7 s (24 k-points, light settings) to 98 s (180 k-points) on 4 vCPUs, summing to 3.2 min.", "Our DFT code, PBEsol+U search for the lowest filling of the orbitals, 2 runs (20 atoms, 18 k-points, spin-polarised, light settings): 6 to 8 s each on 4 vCPUs (Intel Xeon 6975P-C).", "Our DFT code, PBEsol+U relaxation (20 atoms, 90 k-points, spin-polarised, 6 steps): 3.7 min on 4 vCPUs (Intel Xeon Platinum 8375C).", "Our DFT code, PBEsol+U single point with band energies (20 atoms, 180 k-points, bands at 127 k-points, spin-polarised): 35 s on 16 vCPUs (Intel Xeon).", "Our DFT code, PBEsol+U single point with band energies, 2 runs (20 atoms, 180 k-points, spin-polarised): 37 s (bands at 19 k-points) and 60 s (bands at 20 k-points) on 4 vCPUs.", "Our DFT code, PBEsol+U DFPT permittivity and Born charges with their ground state (20 atoms, 180 k-points, 720-point k-mesh for the field's response in a reduced basis, spin-polarised): 15 min on 16 vCPUs (AMD EPYC).", "phono3py and FourPhonon, phonon Boltzmann transport with three-phonon scattering and randomly sampled four-phonon processes, after a fit of force constants to given forces (20 atoms, 315 three-phonon q-points): 4.2 min on 16 vCPUs (Intel Xeon).", "Together these used 24 vCPU-hours and 23 s of an H100."]}}